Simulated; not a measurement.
{"series": "Wet etching by water, with 3 further water molecules: Ge(SiH₃)–SiH₃, with H or OH on the centre", "what_changes": "the number of OH groups on the centre", "about": "These values are gathered from the members' own records, and the series may have further members that aren't given here. A pair of members is compared in the methods that have both. The methods disagree on it if two put it in opposite orders, each by more than any stated margin, and it's otherwise too close to tell if one is within that margin. Signs are counted likewise. A percentage is null where the mean size is within the margin. Agreement between methods doesn't show that they're right.", "quantities": [{"quantity": "the free-energy barrier at 25 °C, in kJ/mol, as the largest rise from the separate reactants, their complex or an intermediate", "methods_and_checks": ["Each cluster is a free molecule, whose name gives the bond that breaks after a dash, or as atoms 1 and 2 of its SMILES, and one step's rate isn't a film's etch rate. The functionals' values are def2-TZVPD single points by PySCF 2.15.1, in SMD water unless another continuum is named, on B3LYP-D4's structures, which a learned potential proposed, and with B3LYP-D4's vibrations. Any CCSD(T) is Psi4 1.11's DLPNO, with MP2's correction to the basis limit and ωB97M-V's solvation. The separate reactants are the cluster alone, and the etchant with its waters, each at 1 mol/L but for water, which is pure. Every method's barrier is along the path whose top is the lowest found by ωB97M-V, though it may start from a minimum beside that path, and every method's highest free energy is on that same path, which needn't be the lowest by the other methods. These calculations missed their check against measurements. ωB97M-V's barriers are 13 kJ/mol (17%) off on average for molecules in water, and order 49 of 53 clearly different pairs rightly, but its differences are about as far off as the measured ones are large. Against films' etch rates it's 27 kJ/mol (30%) off for Si, Ge and their compounds, and 44 (54%) too low for metals' oxides. It orders only 24 of 35 clear pairs of films rightly, and wrongly makes nitride faster than silica in dilute HF, and Ge slower than Si in H₂O₂."], "members": [{"member": "GeH₂(SiH₃)–SiH₃", "note": "Direct.", "ωB97M-V": 194.4, "PBE0-D3(BJ)": 195.4, "r²SCAN-D4": 197.2, "LC-ωPBE-D3(BJ)": 207.0, "CCSD(T)": 211.4, "ωB97M-V in C-PCM": 205.0}, {"member": "GeH(SiH₃)(OH)–SiH₃", "note": "Direct.", "ωB97M-V": 166.6, "PBE0-D3(BJ)": 160.8, "r²SCAN-D4": 159.8, "LC-ωPBE-D3(BJ)": 176.7, "CCSD(T)": 183.2, "ωB97M-V in C-PCM": 174.6}, {"member": "Ge(SiH₃)(OH)₂–SiH₃", "note": "Associative.", "ωB97M-V": 159.4, "PBE0-D3(BJ)": 151.4, "r²SCAN-D4": 147.4, "LC-ωPBE-D3(BJ)": 170.8, "CCSD(T)": 174.9, "ωB97M-V in C-PCM": 165.3}], "agreement": {"margin": 4.0, "all methods": {"on_each_member's_sign": {"agree": 3, "disagree": 0}, "on_each_pair's_order": {"agree": 3, "disagree": 0}}, "PBE0-D3(BJ) against ωB97M-V": {"on_each_member's_sign": {"agree": 3, "disagree": 0}, "on_each_pair's_order": {"agree": 3, "disagree": 0}, "mean_difference": -4.27, "mean_absolute_difference_as_percent_of_the_mean_size": 2.8, "mean_absolute_difference_in_changes_between_members_as_percent_of_their_mean_size": 25.7}, "r²SCAN-D4 against ωB97M-V": {"on_each_member's_sign": {"agree": 3, "disagree": 0}, "on_each_pair's_order": {"agree": 3, "disagree": 0}, "mean_difference": -5.33, "mean_absolute_difference_as_percent_of_the_mean_size": 4.2, "mean_absolute_difference_in_changes_between_members_as_percent_of_their_mean_size": 42.3}, "LC-ωPBE-D3(BJ) against ωB97M-V": {"on_each_member's_sign": {"agree": 3, "disagree": 0}, "on_each_pair's_order": {"agree": 3, "disagree": 0}, "mean_difference": 11.4, "mean_absolute_difference_as_percent_of_the_mean_size": 6.6, "mean_absolute_difference_in_changes_between_members_as_percent_of_their_mean_size": 7.1}, "CCSD(T) against ωB97M-V": {"on_each_member's_sign": {"agree": 3, "disagree": 0}, "on_each_pair's_order": {"agree": 3, "disagree": 0}, "mean_difference": 16.4, "mean_absolute_difference_as_percent_of_the_mean_size": 9.4, "mean_absolute_difference_in_changes_between_members_as_percent_of_their_mean_size": 4.3}, "ωB97M-V in C-PCM against ωB97M-V": {"on_each_member's_sign": {"agree": 3, "disagree": 0}, "on_each_pair's_order": {"agree": 3, "disagree": 0}, "mean_difference": 8.17, "mean_absolute_difference_as_percent_of_the_mean_size": 4.7, "mean_absolute_difference_in_changes_between_members_as_percent_of_their_mean_size": 13.4}}}, {"quantity": "the path's highest free energy above the separate reactants at 25 °C, in kJ/mol", "methods_and_checks": ["Each cluster is a free molecule, whose name gives the bond that breaks after a dash, or as atoms 1 and 2 of its SMILES, and one step's rate isn't a film's etch rate. The functionals' values are def2-TZVPD single points by PySCF 2.15.1, in SMD water unless another continuum is named, on B3LYP-D4's structures, which a learned potential proposed, and with B3LYP-D4's vibrations. Any CCSD(T) is Psi4 1.11's DLPNO, with MP2's correction to the basis limit and ωB97M-V's solvation. The separate reactants are the cluster alone, and the etchant with its waters, each at 1 mol/L but for water, which is pure. Every method's barrier is along the path whose top is the lowest found by ωB97M-V, though it may start from a minimum beside that path, and every method's highest free energy is on that same path, which needn't be the lowest by the other methods. These calculations missed their check against measurements. ωB97M-V's barriers are 13 kJ/mol (17%) off on average for molecules in water, and order 49 of 53 clearly different pairs rightly, but its differences are about as far off as the measured ones are large. Against films' etch rates it's 27 kJ/mol (30%) off for Si, Ge and their compounds, and 44 (54%) too low for metals' oxides. It orders only 24 of 35 clear pairs of films rightly, and wrongly makes nitride faster than silica in dilute HF, and Ge slower than Si in H₂O₂."], "members": [{"member": "GeH₂(SiH₃)–SiH₃", "ωB97M-V": 194.4, "PBE0-D3(BJ)": 195.4, "r²SCAN-D4": 197.2, "LC-ωPBE-D3(BJ)": 207.0, "CCSD(T)": 211.4, "ωB97M-V in C-PCM": 205.0}, {"member": "GeH(SiH₃)(OH)–SiH₃", "ωB97M-V": 166.6, "PBE0-D3(BJ)": 160.8, "r²SCAN-D4": 159.8, "LC-ωPBE-D3(BJ)": 176.7, "CCSD(T)": 183.2, "ωB97M-V in C-PCM": 174.6}, {"member": "Ge(SiH₃)(OH)₂–SiH₃", "ωB97M-V": 159.4, "PBE0-D3(BJ)": 151.4, "r²SCAN-D4": 147.4, "LC-ωPBE-D3(BJ)": 170.8, "CCSD(T)": 174.9, "ωB97M-V in C-PCM": 165.3}], "agreement": {"margin": 4.0, "all methods": {"on_each_member's_sign": {"agree": 3, "disagree": 0}, "on_each_pair's_order": {"agree": 3, "disagree": 0}}, "PBE0-D3(BJ) against ωB97M-V": {"on_each_member's_sign": {"agree": 3, "disagree": 0}, "on_each_pair's_order": {"agree": 3, "disagree": 0}, "mean_difference": -4.27, "mean_absolute_difference_as_percent_of_the_mean_size": 2.8, "mean_absolute_difference_in_changes_between_members_as_percent_of_their_mean_size": 25.7}, "r²SCAN-D4 against ωB97M-V": {"on_each_member's_sign": {"agree": 3, "disagree": 0}, "on_each_pair's_order": {"agree": 3, "disagree": 0}, "mean_difference": -5.33, "mean_absolute_difference_as_percent_of_the_mean_size": 4.2, "mean_absolute_difference_in_changes_between_members_as_percent_of_their_mean_size": 42.3}, "LC-ωPBE-D3(BJ) against ωB97M-V": {"on_each_member's_sign": {"agree": 3, "disagree": 0}, "on_each_pair's_order": {"agree": 3, "disagree": 0}, "mean_difference": 11.4, "mean_absolute_difference_as_percent_of_the_mean_size": 6.6, "mean_absolute_difference_in_changes_between_members_as_percent_of_their_mean_size": 7.1}, "CCSD(T) against ωB97M-V": {"on_each_member's_sign": {"agree": 3, "disagree": 0}, "on_each_pair's_order": {"agree": 3, "disagree": 0}, "mean_difference": 16.4, "mean_absolute_difference_as_percent_of_the_mean_size": 9.4, "mean_absolute_difference_in_changes_between_members_as_percent_of_their_mean_size": 4.3}, "ωB97M-V in C-PCM against ωB97M-V": {"on_each_member's_sign": {"agree": 3, "disagree": 0}, "on_each_pair's_order": {"agree": 3, "disagree": 0}, "mean_difference": 8.17, "mean_absolute_difference_as_percent_of_the_mean_size": 4.7, "mean_absolute_difference_in_changes_between_members_as_percent_of_their_mean_size": 13.4}}}, {"quantity": "the free energy of the whole reaction with the neutral reagent, between separate molecules with no explicit water at 25 °C, in kJ/mol", "methods_and_checks": ["Each cluster is a free molecule, whose name gives the bond that breaks after a dash, or as atoms 1 and 2 of its SMILES, and one step's rate isn't a film's etch rate. The functionals' values are def2-TZVPD single points by PySCF 2.15.1, in SMD water unless another continuum is named, on B3LYP-D4's structures, which a learned potential proposed, and with B3LYP-D4's vibrations. Any CCSD(T) is Psi4 1.11's DLPNO, with MP2's correction to the basis limit and ωB97M-V's solvation. The separate reactants are the cluster alone, and the etchant with its waters, each at 1 mol/L but for water, which is pure.", "Against eight measured equilibria, ωB97M-V's net reactions are 28 kJ/mol (109%) too favourable for the four in which HF replaces a borate's OH, and 6 (47%) off on average for the rest."], "members": [{"member": "GeH₂(SiH₃)–SiH₃", "ωB97M-V": -3.8, "PBE0-D3(BJ)": 12.1, "r²SCAN-D4": 2.0, "LC-ωPBE-D3(BJ)": 5.4, "CCSD(T)": 4.0, "ωB97M-V in C-PCM": -3.7}, {"member": "GeH(SiH₃)(OH)–SiH₃", "ωB97M-V": -33.1, "PBE0-D3(BJ)": -16.0, "r²SCAN-D4": -27.5, "LC-ωPBE-D3(BJ)": -24.0, "CCSD(T)": -26.7, "ωB97M-V in C-PCM": -34.2}, {"member": "Ge(SiH₃)(OH)₂–SiH₃", "ωB97M-V": -41.9, "PBE0-D3(BJ)": -27.2, "r²SCAN-D4": -40.2, "LC-ωPBE-D3(BJ)": -33.3, "CCSD(T)": -37.3, "ωB97M-V in C-PCM": -43.0}], "agreement": {"margin": 4.0, "all methods": {"on_each_member's_sign": {"agree": 2, "disagree": 0, "too_close_to_tell": 1}, "on_each_pair's_order": {"agree": 3, "disagree": 0}}, "PBE0-D3(BJ) against ωB97M-V": {"on_each_member's_sign": {"agree": 2, "disagree": 0, "too_close_to_tell": 1}, "on_each_pair's_order": {"agree": 3, "disagree": 0}, "mean_difference": 15.9, "mean_absolute_difference_as_percent_of_the_mean_size": 60.5, "mean_absolute_difference_in_changes_between_members_as_percent_of_their_mean_size": 6.3}, "r²SCAN-D4 against ωB97M-V": {"on_each_member's_sign": {"agree": 2, "disagree": 0, "too_close_to_tell": 1}, "on_each_pair's_order": {"agree": 3, "disagree": 0}, "mean_difference": 4.37, "mean_absolute_difference_as_percent_of_the_mean_size": 16.6, "mean_absolute_difference_in_changes_between_members_as_percent_of_their_mean_size": 10.8}, "LC-ωPBE-D3(BJ) against ωB97M-V": {"on_each_member's_sign": {"agree": 2, "disagree": 0, "too_close_to_tell": 1}, "on_each_pair's_order": {"agree": 3, "disagree": 0}, "mean_difference": 8.97, "mean_absolute_difference_as_percent_of_the_mean_size": 34.1, "mean_absolute_difference_in_changes_between_members_as_percent_of_their_mean_size": 1.6}, "CCSD(T) against ωB97M-V": {"on_each_member's_sign": {"agree": 2, "disagree": 0, "too_close_to_tell": 1}, "on_each_pair's_order": {"agree": 3, "disagree": 0}, "mean_difference": 6.27, "mean_absolute_difference_as_percent_of_the_mean_size": 23.9, "mean_absolute_difference_in_changes_between_members_as_percent_of_their_mean_size": 8.4}, "ωB97M-V in C-PCM against ωB97M-V": {"on_each_member's_sign": {"agree": 2, "disagree": 0, "too_close_to_tell": 1}, "on_each_pair's_order": {"agree": 3, "disagree": 0}, "mean_difference": -0.7, "mean_absolute_difference_as_percent_of_the_mean_size": 2.9, "mean_absolute_difference_in_changes_between_members_as_percent_of_their_mean_size": 3.1}}}]}